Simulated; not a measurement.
{"formula": "TlMnCl3", "space_group": "Pm-3m", "property": "the elastic constants, and the bulk, shear and Young's moduli", "method": {"name": "small strains, starting from the crystal as relaxed in vdW-DF-cx", "program": "VASP 6.6.1", "run_in": "vdW-DF-cx", "as_run": ["VASP strained the relaxed crystal, in vdW-DF-cx."], "in_general": "The cell is strained slightly along each independent direction, its atoms are relaxed, and the elastic constants are read from the stresses, in the ground state's own method and magnetic order. The moduli are Hill's means for a dense polycrystal at 0 K. They say how a perfect crystal gives at first, and nothing of when it yields or breaks. Our DFT code, VASP or ABINIT gives the forces and stresses, and our own scripts fit the constants to them. Outside our DFT code they also relax the atoms, and they correct VASP's stress for its cutoff."}, "notes": ["VASP strained the relaxed crystal, in vdW-DF-cx."], "structure": {"cell": {"a": 4.942}, "sites": [["Tl", "1a", 0, 0, 0], ["Mn", "1b", 0.5, 0.5, 0.5], ["Cl", "3c", 0, 0.5, 0.5]], "relaxed_in": "vdW-DF-cx", "starting_structure": "a calculated one from the Materials Project"}, "values": {"bulk_modulus_in_GPa": 39, "shear_modulus_in_GPa": 19, "Young's_modulus_in_GPa": 50}, "notes_on_the_results": {"notes": ["Elastic constants in GPa (atoms relaxed under strains of about 1%): C₁₁ = 67.5, C₁₂ = 24.3, C₄₄ = 17.9.", "A polycrystal, by Hill's mean: bulk modulus 38.7 GPa, shear modulus 19.3 GPa, Young's modulus 49.6 GPa, Poisson's ratio 0.29."]}, "run_times": {"this_calculation": ["The learned potential PET-OMat, finite-difference Hessian to precondition DFT's relaxation, 3 runs (10 atoms): 1 s each on 4 vCPUs (AMD EPYC), summing to 3 s.", "VASP, vdW-DF-cx relaxation in a fixed cell for the elastic constants, 3 runs (10 atoms, 5×5×5 k-mesh, spin-polarised, 1 step): 99 s to 3.9 min each on 16 vCPUs, summing to 8.7 min.", "Together these used 2.3 vCPU-hours."]}}